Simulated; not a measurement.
{"fragment": "H", "formula": "H", "covered_by": "N(CH3)2*, 5 in the cell, or 3.7 a nm²", "face": "C54-TiSi₂(111)", "about": "Part of a network of reactions for the thermal atomic layer deposition of TiSi2 on itself. The slab was cut from the crystal at rev-vdW-DF2's lattice (a = 4.805, b = 8.267, c = 8.541 Å), and is 6.9 Å thick, with its lowest 42% of atoms held and Si outermost. In rev-vdW-DF2 it had the lowest surface energy of 26 endings of 9 low-index faces that aren't polar, each in its smallest cell, at chemical potentials midway between those of the film's equilibria with its two neighbouring solids. In rev-vdW-DF2's tests of this slab with Cl, CO and an adatom, a finer k-mesh than the energies' moved an energy of adsorption by up to 0.01 eV (1.1%), a wider cell (where the site was the same) by 0.006 eV (0.5%), and more held layers by 0.04 eV (3.5%), where the percentages are of those energies' mean size. The film is taken to be this form of the crystal, though it may grow in another, or be amorphous.", "method": "Plane-wave PAW DFT in our DFT code. rev-vdW-DF2 made the structures and vibrations, from starts that learned potentials proposed, and r²SCAN+rVV10, optB88-vdW and RPBE are single points on those structures. optB88-vdW is close kin to rev-vdW-DF2, so their agreement shows little. RPBE has no dispersion, so it binds large fragments too weakly, to the slab and to each other. A star marks what is adsorbed. Energies are electronic, with no zero-point energy unless they say so. PET-MAD ran with D3 dispersion. The slab is Ti24Si48, with its lowest 30 atoms held, in a cell of 1.36 nm² by 25 Å, with a dipole correction. Its k-mesh is 2×2 shifted for structures and 3×3 for energies, which are extrapolated from a Gaussian smearing of 0.2 eV. Each energy had a search for lower electronic states. rev-vdW-DF2's also tested for a magnet, and the other methods have spin only where it found one. In a bond or a structure the slab's atoms are marked (s) and the layer's (l), and z is from the slab's highest atom under the layer alone. Atoms count as bonded within 1.22 times the sum of their covalent radii plus 0.1 Å, and hollows of different stacking aren't told apart. Wavenumbers are with the slab held still, so by the reduced mass the stretch of a bond to one of its atoms is too low, by up to about half where that atom is much the lighter. The layer is held still too, so the stretch of a heavy atom's bond to one of its light atoms can be several times too low. The layer's copies are spectators, and whatever the equation names is added to them. Every structure has that same count, which stay whole on the slab but are arranged anew, and its energy is taken against the layer alone, as its own search arranged it, which needn't be the lowest way. What is added can squeeze the spectators into the rest of a small cell, which can cost more than on a wide face at this coverage. Only a metal atom that is added, bare or in a complex, may bond to spectators, and not if one of its ligands is their like. Any other bond to one counts as another species, and so as another step. Whether such a layer would form, or last at a process's temperature, isn't tested here.", "the_layer_alone_in_rev-vdW-DF2": {"copies_by_their_bonds": {"N to 1 Si and 1 Ti": 3, "N to 1 Si": 2}}, "known_errors": ["Against 9 binding energies of H, O and small molecules on Ru, Rh and Ir, derived from measurements, the mean absolute error was 0.33 eV (29% of the mean size) in rev-vdW-DF2, 0.49 (43%) in r²SCAN+rVV10, 0.33 (29%) in optB88-vdW and 0.29 (25%) in RPBE. In rev-vdW-DF2, all of them were too strong. RPBE's error is mostly that of NH₃ and two alkanes, which it binds too weakly or not at all. In rev-vdW-DF2, 7 differences between them of over 0.2 eV (0.61 on average) were 25% off, and 100% had the right sign. So rev-vdW-DF2 missed our pass mark (0.2 eV and 25%, with differences under 50% off and 85% right in sign). Trends between faces are barely tested. No measured case had a halogen, a precursor or a large ligand, or was on Mo or a compound.", "That check is of clean faces. Among spectators only two values were checked, water's binding among O on Ru and CO's barrier to burning among O on Rh (with 0.44 of a layer, against the measured 0.5), and the mean absolute error was 0.18 eV (20% of the mean size) in rev-vdW-DF2, 0.33 (37%) in r²SCAN+rVV10, 0.18 (21%) in optB88-vdW and 0.27 (30%) in RPBE. These are too few for a pass.", "A lower arrangement may exist. A fragment that is no step's reactant has seldom had such a start.", "Of 161 random states and tops on covered faces, a search twice as long from another seed found one lower by over 0.1 eV for 29 (18%), by 1.12 eV at most, and only a higher one for 25. It found one for 1 of the 2 that had none.", "In 14 random cases with no spin in the narrower cells, VASP's r²SCAN+rVV10 gave the saddles' heights over their two ends within 0.008 eV of this program's on average (1.0% of their mean size), and 0.04 eV at worst."], "search": "The learned potential PET-MAD relaxed 68 starts, and then 32 changes to the lowest. Some were set aside, as a spectator broke up (4 starts). Another learned potential relaxed the lowest again. DFT relaxed 5 of the proposed structures.", "reaction": "0.5 H2(g) → H*", "its_energy_eV": {"covered": {"rev-vdW-DF2": -0.42, "r²SCAN+rVV10": -0.46, "optB88-vdW": -0.4, "RPBE": -0.23, "range": "0.23 eV, 61% of their mean size (0.06 eV without RPBE)", "signs": "agree"}, "clean": {"rev-vdW-DF2": -0.26, "r²SCAN+rVV10": -0.31, "optB88-vdW": -0.25, "RPBE": -0.13}}, "rise_from_the_clean_face_eV": {"rev-vdW-DF2": -0.15, "r²SCAN+rVV10": -0.15, "optB88-vdW": -0.15, "RPBE": -0.1, "range": "0.05 eV, 36% of their mean size (0.00 eV without RPBE)", "signs": "agree"}, "in_rev-vdW-DF2": {"bonded": "H to 1 Si and 1 Ti", "bonded_on_the_clean_face": "H to 1 Si and 1 Ti", "bonds_to_the_slab_Å": {"H1–Si(s)": [1.6], "H1–Ti(s)": [1.91]}, "bader_charge_e": -0.67, "work_function_eV": {"the_layer_alone": 3.29, "with_it": 3.24}, "wavenumbers_cm-1": "464 1221 1543", "to_the_nearest_spectators_Å": ["H1–N(l) 2.44", "H1–H(l) 2.67", "H1–H(l) 2.86"], "structure_Å": "H1 0.00 0.00 0.17; Ti(s) 1.17 0.41 -1.28; Si(s) -0.28 -1.57 0.04; N(l) -0.14 -1.84 1.77; H(l) -1.18 2.09 1.32; H(l) 0.87 1.82 2.19"}, "run_times": ["a search for a fragment's layers with the learned potential PET-MAD (180 atoms): 5,243 s on 16 vCPUs (AMD EPYC).", "anneals by molecular dynamics, and relaxations with a learned potential, and not DFT (117 atoms): 127 s on one shared H100.", "relaxations with a learned potential, and not DFT, 2 runs (117 to 118 atoms): 2 s each on one shared H100.", "rev-vdW-DF2 relaxation of a slab in our DFT code, 10 runs (117 to 118 atoms): 85 to 366 s each on 16 vCPUs (AMD EPYC, Intel Xeon).", "rev-vdW-DF2 single point on a slab in our DFT code, with a search for lower electronic states, 3 runs (117 to 118 atoms): 78 to 221 s each on 16 vCPUs (AMD EPYC, Intel Xeon).", "a search for a fragment's poses with the learned potential PET-MAD (73 atoms): 61 s on 16 vCPUs (AMD EPYC).", "a search for a fragment's poses among spectators with the learned potential PET-MAD (118 atoms): 508 s on 16 vCPUs (AMD EPYC).", "r²SCAN+rVV10 single point on a slab in our DFT code, with a search for lower electronic states, 2 runs (117 to 118 atoms): 107 to 179 s each on 16 vCPUs (AMD EPYC).", "optB88-vdW single point on a slab in our DFT code, with a search for lower electronic states, 2 runs (117 to 118 atoms): 63 to 105 s each on 16 vCPUs (AMD EPYC, Intel Xeon).", "RPBE single point on a slab in our DFT code, with a search for lower electronic states, 2 runs (117 to 118 atoms): 45 to 86 s each on 16 vCPUs (AMD EPYC, Intel Xeon).", "rev-vdW-DF2 force constants of an adsorbate by finite differences in our DFT code (118 atoms): 267 s on 16 vCPUs (Intel Xeon)."]}